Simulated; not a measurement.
{"formula": "Pd6Ag2S", "space_group": "Fm-3m", "property": "orbital make-up of the electronic states", "method": {"name": "r²SCAN, with Löwdin's projections of the states", "program": "our DFT code", "known_error": "In our tests on 61 crystals, our DFT code and VASP agreed within 0.05 eV on a centre and 1 point on a share nine times in ten, but another choice of orbitals often changes a share by 10 to 60% of itself, and typically moves a centre by 0.1 eV, or by 0.3 for an early metal's d and 0.7 for a metal's p."}, "notes": ["Our DFT code projects the states on free atoms' orbitals, made orthogonal by Löwdin's method, and our own script averages over energy, so counts and shares are approximate.", "A shell's centre is the mean energy of the middle 80% of its filled states, over all its element's atoms, and its marks are the means around their 10% and 90% points. Its count includes its share of the bonds, so a formally empty shell has one too.", "Energies are from the Fermi level, and states are counted down to −12 eV, or −17 for S 3p. A shell may have gaps between its marks, so its centre is a mean and needn't be a level. Weight in a distant band can pull a mark far out, and the centre too.", "Densities of states are of both spins, and are converged to about 5%, except beside narrow peaks and in dips. Those at the Fermi level are averaged over about 0.1 eV, so beside a steep edge they take in its tail.", "The rest of the states lies in shells that aren't named, such as most elements' outer s, or in no orbital, as between the atoms. Most metals' empty p shells aren't projected on, so their neighbours' counts and shares take in part of that weight."], "values": {"filled_shells": {"Pd 4d": {"electrons_per_atom": 9.3, "centre_eV": -2.78, "lower_mark_eV": -4.9, "upper_mark_eV": -1.1}, "Ag 4d": {"electrons_per_atom": 9.9, "centre_eV": -3.95, "lower_mark_eV": -4.8, "upper_mark_eV": -2.1}, "S 3p": {"electrons_per_atom": 4.1, "centre_eV": -7.1, "lower_mark_eV": -8.0, "upper_mark_eV": -1.8}}, "states_at_the_fermi_level_per_eV_per_atom": 0.3, "mean_states_per_eV_per_atom_in_ranges_from_the_fermi_level": {"−1.5 to 0 eV": 1.14, "−0.3 to 0 eV": 0.28, "0 to 0.3 eV": 0.47, "0 to 1.5 eV": 0.31}, "shares_at_the_fermi_level_percent": {"Pd 4d": 62, "S 3p": 15, "Ag 4d": 2, "the rest": 21}, "states_at_the_fermi_level_per_eV_per_atom_of_its_element": {"Pd 4d": 0.28, "Ag 4d": 0.024, "S 3p": 0.4}}, "structure": {"cell": {"a": 8.327}, "sites": [["Pd", "24e", 0.2658, 0, 0], ["Ag", "8c", 0.25, 0.25, 0.25], ["S", "4a", 0, 0, 0]], "relaxed_in": "r²SCAN", "starting_structure": "a calculated one from the Alexandria database"}, "ground_state": {"method": "r²SCAN", "program": "our DFT code", "energy_above_hull_meV_per_atom": 0, "magnetic_order": "none"}, "notes_on_the_results": {"notes": ["Within 1.5 eV of the Fermi level the density of states, per eV and atom and averaged over about 0.1 eV, is highest (3.01) at −1.40 eV. It stays above half of that from −1.58 to −1.18 eV, which reaches beyond those 1.5 eV. Within 1.5 eV of the Fermi level it is lowest (0.11) at +0.60 eV."]}, "run_times": {"this_property": ["Our DFT code, r²SCAN single point with density of states (9 atoms, 8×8×8 k-mesh, 14×14×14 k-mesh for the density of states): 31 s on 4 vCPUs (AMD EPYC)."]}}